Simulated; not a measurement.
{"material": "amorphous Ti₆₅Al₃₅ oxide", "nominal_atomic_percent": {"Al": 12.39, "O": 64.6, "Ti": 23.01}, "how_its_cells_were_made": "The learned potential PET-MAD-S 1.6 cooled 6 melts of about 98 atoms (starting temperature 2900 to 3400 K) at 63 to 74 K/ps, with its pressure corrected to DFT's, to 45% of their starting temperature, and then to 300 K in a few ps. VASP, in r²SCAN+rVV10 without spin, then relaxed each glass's atoms and volume at 0 K. Springs kept the hot anions from pairing. So fast a quench leaves more disorder than a real glass has, and the composition may really crystallise or unmix.", "cell": "Number 2 of 6. One cell's values scatter about the glass's.", "atoms_in_the_cell": {"Al": 12, "O": 64, "Ti": 23}, "structure": {"method": "A learned potential's quench, last relaxed in r²SCAN+rVV10 by our DFT code.", "cubic_cell_side_angstrom": 10.405, "positions_angstrom": {"Al": [[9.93, 0.23, 6.98], [0.86, 8.5, 0.58], [4.92, 7.65, 1.82], [5.73, 8.0, 4.58], [9.06, 8.0, 5.49], [3.5, 10.29, 0.55], [0.43, 2.48, 1.69], [2.82, 6.23, 10.18], [7.84, 2.45, 0.7], [1.98, 7.39, 6.15], [5.56, 1.41, 9.28], [8.85, 2.58, 8.01]], "O": [[5.2, 3.11, 8.99], [4.81, 8.86, 5.88], [6.11, 1.77, 2.81], [3.9, 6.32, 8.78], [9.84, 8.44, 3.91], [3.46, 6.44, 6.21], [3.54, 0.8, 6.79], [7.61, 8.93, 9.69], [9.67, 7.84, 1.32], [0.34, 0.04, 5.34], [0.88, 5.89, 2.63], [7.66, 9.65, 1.96], [2.8, 5.29, 3.96], [0.83, 0.9, 2.94], [5.89, 6.34, 5.41], [2.83, 10.31, 4.24], [9.35, 1.6, 0.86], [6.17, 0.99, 5.51], [7.52, 8.11, 4.42], [7.82, 3.11, 9.46], [3.82, 0.93, 1.92], [1.16, 6.83, 0.02], [4.32, 3.99, 6.25], [1.93, 7.91, 4.49], [8.67, 5.82, 10.01], [5.43, 4.82, 3.29], [8.51, 6.37, 6.05], [7.13, 3.78, 5.19], [1.62, 2.54, 5.06], [8.62, 5.95, 2.47], [5.52, 9.65, 3.65], [2.62, 3.23, 7.88], [4.84, 9.22, 1.07], [8.52, 1.26, 3.98], [2.93, 4.47, 10.0], [6.43, 7.89, 7.52], [1.47, 1.91, 0.25], [10.14, 9.76, 0.0], [6.11, 5.13, 0.35], [0.06, 2.63, 8.71], [2.17, 9.52, 10.12], [0.22, 4.15, 0.66], [6.12, 5.24, 7.89], [2.57, 8.55, 7.28], [0.74, 5.17, 8.34], [3.52, 6.76, 1.28], [3.94, 0.82, 9.55], [2.03, 3.16, 2.51], [0.46, 4.79, 5.44], [6.32, 0.5, 8.03], [8.78, 9.28, 6.72], [10.11, 3.19, 3.28], [9.4, 1.89, 6.39], [4.42, 8.94, 8.73], [6.58, 7.19, 2.04], [4.36, 7.37, 3.52], [8.59, 4.33, 7.44], [0.25, 7.29, 6.47], [4.06, 2.07, 4.54], [1.69, 8.64, 2.17], [6.7, 1.08, 0.32], [8.93, 0.73, 8.59], [7.65, 3.62, 1.92], [1.05, 0.25, 7.99]], "Ti": [[6.76, 5.17, 2.12], [2.79, 1.63, 3.28], [1.25, 3.83, 9.46], [2.44, 6.96, 2.97], [0.37, 0.95, 9.59], [4.57, 7.65, 7.52], [8.35, 10.12, 0.32], [10.12, 1.73, 4.61], [4.42, 5.29, 4.85], [1.1, 4.39, 3.72], [1.1, 9.55, 3.81], [7.22, 4.9, 9.38], [4.54, 0.15, 5.23], [3.03, 2.54, 6.2], [7.15, 5.18, 6.3], [5.87, 0.13, 2.15], [8.34, 7.86, 2.69], [10.1, 5.51, 6.86], [9.88, 5.94, 0.98], [7.29, 9.41, 7.95], [4.13, 4.35, 8.34], [6.96, 2.11, 4.37], [2.94, 10.01, 8.27]]}}, "density": {"method": "The volume that VASP's r²SCAN+rVV10 gave after the learned potential's quench.", "known_error": "It was 4% from the measured density (root mean square) in 45 oxide glasses and dense films.", "g_per_cm3": 3.61}, "thermal_conductivity": {"method": "Calculated by the harmonic theory of Allen and Feldman, in r²SCAN+rVV10 without spin, by our plane-wave PAW DFT code. That relaxed the cell's atoms again at its volume, to 0.003 eV/Å, and found its force constants by perturbation theory, at 500 eV and Γ. They were interpolated to 4×4×4 wavevectors, with the long-ranged forces of the Born charges. A mode's diffusivity sums its couplings to the others by the heat flux, and we gave that sum's delta function a Gaussian's standard deviation of 1.3 meV, which is four spacings of the lower half of the modes. The modes have Bose–Einstein statistics, and the structure is frozen at every temperature. Anharmonicity, the long free paths of sound waves, any electrons' heat and a film's interfaces are left out.", "known_error": "It usually reads low, and it failed its check on films. For about 55 bulk oxide glasses at room temperature, it gave a median 0.8 of the measured value, and 0.65 to 1.1 for eight in ten. About a quarter of those were measured as diffusivities, which we multiplied by our own heat capacities. For 19 oxide and nitride films the median was 0.8 too, but that range was 0.5 to 1.6, and it predicted the changes between one laboratory's films no better than assuming none. In–Zn and In–Ga–Zn oxides read 0.45 to 0.75, and no oxide of Hf or Zr could be checked. Other temperatures are nearly unchecked, and the cold values can be much lower still, as Si₃N₄'s was at 100 K.", "at_300_k_w_per_m_k": 1.22, "along_x_y_and_z_at_300_k_w_per_m_k": [1.22, 1.2, 1.23], "by_temperature_w_per_m_k": {"100 K": 0.523, "150 K": 0.781, "200 K": 0.974, "250 K": 1.11, "300 K": 1.22, "400 K": 1.35, "500 K": 1.42, "600 K": 1.47}}, "dielectric_response": {"method": "Perturbation theory in r²SCAN+rVV10 by our DFT code, on a shifted 2×2×2 mesh, with the ions' part from the harmonic modes at Γ. One soft mode can dominate that part in a cell.", "known_error": "These weren't themselves checked against measurements. In 356 oxide cells both constants were a median 2% above those of a method in VASP, whose static constant erred by about 25% against measured oxides. That one was 1.6 to 1.8 times too high for five of nine films with much La or Zr, and only 0.4 to 0.6 of the four highest measured constants, those of Nb₂O₅, SrTa₂O₆, LaLuO₃ and a bismuth borate.", "electronic_dielectric_constant": 4.53, "static_dielectric_constant": 20.7, "mean_born_charges_e": {"Al": 3.16, "O": -2.36, "Ti": 4.92}}, "run_times": ["r²SCAN+rVV10 relaxation, perturbation theory with a field and Allen–Feldman sums in our DFT code (99 atoms): 439 s on 16 vCPUs (AMD EPYC)."]}